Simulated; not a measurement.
{"formula": "Ni2PdNpO8", "space_group": "Cmmm", "property": "magnetic ordering temperature, exchange couplings and magnons", "method": {"name": "r²SCAN linear response, with a classical Monte Carlo", "program": "The DFT code and UppASD 6.0.2", "known_error": "For each of ten metals of 3d elements in our tests, it gave too high an ordering temperature, by a factor of up to two, and for SrFeO₃ by four."}, "notes": ["The spins are turned slightly, with all the electrons free to relax, and the energy is mapped on E = −Σ J e·e over pairs of unit vectors, so a positive J favours parallel spins.", "The response is on a k-mesh of 864 points, with 132 empty bands and a smearing of 0.1 eV.", "The response leaves out the U with which the crystal was relaxed.", "The Curie–Weiss temperature is much rougher than an ordering temperature, and can have the wrong sign where couplings compete.", "An element's sites are numbered as they come in the structure.", "The remaining notes are on the crystal's structure and ground state.", "The ground state's moments on neptunium are the spins alone, without the orbital moments that spin–orbit coupling brings. The real moments on neptunium, and their order, may be quite different, or they may vanish.", "r²SCAN+U can choose the wrong magnetic order, or give one to a crystal that really has none."], "caution": "Some of these results are doubtful; see the notes after them.", "structure": {"cell": {"a": 6.425, "b": 6.699, "c": 6.182}, "sites": [["Ni", "4k", 0, 0, 0.2415], ["Pd", "2b", 0.5, 0, 0], ["Np", "2c", 0.5, 0, 0.5], ["O", "4g", 0.1972, 0, 0], ["O", "4h", 0.1873, 0, 0.5], ["O", "8n", 0, 0.3016, 0.2424]], "relaxed_in": "r²SCAN+U (U = 2.4 eV on Ni and 1 eV on Np)", "starting_structure": "a calculated one from the Alexandria database"}, "values": {"curie_temperature_K": null}, "ground_state": {"method": "r²SCAN+U", "program": "dft", "energy_above_hull_meV_per_atom": 96, "magnetic_order": "ferromagnetic"}, "notes_on_the_results": {"notes": ["Because of the f moments of Np, none of the figures below is given as a value.", "An oxide or a halide without a gap is often a false metal, whose couplings can be far from the real crystal's.", "In this calculation it is a metal. Its spins are Ni 1.95 and Np 1.11 μB, with what they induce around them. The moments on Pd (0.18 μB) and O1 (0.31 μB) count as induced, and not as spins. Spin–orbit coupling is left out, and the functional describes the f moments of Np badly, so what follows may be far from the truth.", "The chief couplings in meV, each with the first atom's number of such neighbours: Ni–Ni +43.8 (1 at 2.99 Å), +26.1 (1 at 3.20 Å), +2.4 (4 at 4.64 Å), +8.9 (2 at 6.43 Å); Ni–Np +5.1 (2 at 3.59 Å), +6.1 (2 at 3.71 Å). They are chosen by strength, number and nearness, and the strongest left out is Ni–Ni +2.9 (4 at 5.64 Å).", "All of one atom's couplings add up to: Ni +134, Np +42.6 meV. The model fades them out between 7 and 14 Å, and each sum is of the faded ones, though the chief couplings are given whole.", "In the model this order is stable against every small turn, so no spiral, canting or other order lies lower.", "In a classical Monte Carlo (UppASD) it orders at 331 K, against 465 K in mean field. Pairs with the small moments of Np carry 28% of the couplings. Such moments change their size as they turn, which the model leaves out, so the temperatures are rough. The Curie–Weiss temperature is +456 K.", "Magnons, by UppASD's linear spin-wave theory without anisotropy: their band is 228 meV wide, and the stiffness D of ħω = Dq² is 335 meV Å², the geometric mean of three principal values that run from 260 to 420. That is an exchange stiffness A of 5.1 pJ/m. The higher magnons would be broadened by the electrons' spin flips.", "The remaining notes are on the crystal's structure and ground state.", "The crystal comes out as a metal with its U, which suits insulators: a U favours moments, and an order of charges or orbitals that would open a gap can be missed."]}, "run_times": {"this_property": ["r²SCAN single point (12 atoms, 108 k-points, spin-polarised, light settings): 30 s on 4 vCPUs (Intel Xeon).", "r²SCAN single point with exchange couplings (12 atoms, 864 k-points, spin-polarised): 85 min on 16 vCPUs (Intel Xeon).", "UppASD, classical Heisenberg Monte Carlo temperature scan with the model's ground state and spin waves (3 spins and 382 couplings per cell, supercells of some thousands of spins): 19 s on 16 vCPUs (Intel Xeon).", "Together these used 23 vCPU-hours."]}}